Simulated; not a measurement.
{"formula": "K2Pb(SO4)2", "space_group": "R-3m", "property": "spin–orbit splittings at the band edges", "method": {"name": "r²SCAN with spin–orbit coupling", "program": "dft", "known_error": "In our tests on 11 semiconductors with no atom heavier than tellurium, r²SCAN's split-off energies were typically 5% under the measured ones (in Carrier and Wei, arXiv:cond-mat/0403409), while its gaps are usually too narrow, and its spin splittings have had only one test against measurement (Sakano et al., arXiv:1205.3005)."}, "notes": ["The bands, and so the gap, were made self-consistent with spin–orbit coupling, with no atom moved.", "The crystal has an inversion, which with time reversal keeps every level twofold, so no band's spins are split.", "Coordinates of k are in the reciprocal axes of the conventional cell.", "The remaining notes are on the crystal's structure and ground state.", "The gap in r²SCAN is typically 20 to 30% too narrow, by our tests.", "With spin–orbit coupling a gap in r²SCAN is usually too narrow, so it needn't be nearer the real one than the gap without."], "caution": "The crystal's structure or ground state is in some doubt; see the notes after the results.", "structure": {"cell": {"a": 5.495, "c": 20.831}, "sites": [["K", "6c", 0, 0, 0.2019], ["Pb", "3a", 0, 0, 0], ["S", "6c", 0, 0, 0.4022], ["O", "6c", 0, 0, 0.3315], ["O", "18h", 0.1471, 0.8529, 0.5734]], "relaxed_in": "r²SCAN", "starting_structure": "a measured one from the Crystallography Open Database"}, "values": {"r²SCAN_gap_without_the_coupling_eV": 5.14, "r²SCAN_gap_with_the_coupling_eV": 4.42, "valence_top_at": "near k = (0.31, 0.39, 0.46)", "conduction_bottom_at": "zone-boundary point k = (0, 0, 1.5)", "valence_spin_splitting_meV": 0, "valence_spin_splitting_coefficient_α_eV_Å": 0, "conduction_spin_splitting_meV": 0, "conduction_spin_splitting_coefficient_α_eV_Å": 0}, "ground_state": {"method": "r²SCAN", "program": "dft", "energy_above_hull_meV_per_atom": 0, "magnetic_order": "none"}, "notes_on_the_results": {"notes": ["Without the coupling, the conduction edge at the zone-boundary point k = (0.5, 0, 0.5) has three levels within 2.05 eV. With it, the second pair of levels there lies 1.83 eV higher than the first, and the third 2.95 eV higher. The closest fit to one threefold level has a split-off energy of 1.86 eV. That doesn't count as a value, since levels so far apart may be unrelated, and fit by chance.", "Without the coupling, the valence edge isn't a threefold level that lies clear of the other bands, so it gets no split-off energy.", "The remaining notes are on the crystal's structure and ground state.", "Learned potentials relaxed some other structures of this formula and put them higher, and DFT didn't calculate them, so one may still be lower."]}, "run_times": {"this_property": ["r²SCAN+SOC single point with band energies (13 atoms, 108 k-points, with a search for the band edges over many further k-points): 11 s on 16 vCPUs (AMD EPYC)."]}}